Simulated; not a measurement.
{"formula": "Fe3Zn", "space_group": "P2/m", "property": "magnetocrystalline anisotropy and orbital moments", "method": {"name": "r²SCAN with spin–orbit coupling, in the projected form, by second variation, summed by tetrahedra, without the spins' canting", "program": "dft", "known_error": "On 20 ferromagnetic metals in our tests, given their measured structures and orders, it had the measured easy direction for 16 and the anisotropy constant within a factor of two for 10, but another order can reverse its sign. r²SCAN has no unique form for spins that can tilt. On 60 random magnets with small cells, in the DFT code but with smearing, older PAW data and coarser k-meshes, the spin–orbit part in its multicollinear form, which we trust less, differed from the projected form's by a median of 21%, and had the other sign for 6."}, "notes": ["The anisotropy field is 2K/M, the magnetic hardness is √(K/μ₀M²), and the bound on the energy product is for a coercivity as large as that field.", "The anisotropy is for 0 K, and includes the dipolar energy. We haven't tested the orbital moments against measurements.", "An element's sites are numbered as they come in the structure.", "The remaining notes are on the crystal's structure and ground state.", "r²SCAN puts the magnetic metals Cr, Fe and Co too low in energy beside many of their compounds, so one that has been made can seem unstable, most of all where that element is among its competing phases.", "r²SCAN can give a metal moments that are too large, or that the real one lacks, and can choose the wrong order."], "values": {"anisotropy_constant_MJ_per_m3": 0.098, "anisotropy_energy_meV_per_magnetic_atom": 0.0099, "easy_axis": "[0.09 0 1]", "hard_axis": "[1 0 0.06]", "direction_is_clear_of_the_k_point_error": true, "anisotropy_field_T": 0.13, "magnetic_hardness_parameter": 0.19, "bound_on_the_energy_product_kJ_per_m3": 182, "spin_magnetisation_T": 1.85, "orbital_moments_μB": {"spins along [0.09 0 1]": {"Fe1": 0.049, "Fe2": 0.047, "Zn": -0.002}, "spins along b": {"Fe1": 0.043, "Fe2": 0.05, "Zn": -0.002}}}, "structure": {"cell": {"a": 2.481, "b": 4.104, "c": 4.817, "beta": 99.2}, "sites": [["Fe", "1a", 0, 0, 0], ["Fe", "2n", 0.2374, 0.5, 0.7585], ["Zn", "1g", 0.5, 0, 0.5]], "relaxed_in": "r²SCAN", "starting_structure": "a calculated one from the Alexandria database"}, "ground_state": {"method": "r²SCAN", "program": "dft", "energy_above_hull_meV_per_atom": 22, "magnetic_order": "ferromagnetic"}, "notes_on_the_results": {"notes": ["Spin–orbit coupling is added to the collinear state by second variation. In r²SCAN the spin moments within atomic spheres are Fe1 2.64, Fe2 2.77, Zn −0.08 μB.", "The easiest direction is [0.09 0 1]. Spins along b cost 0.0099 meV per magnetic atom more, and along [1 0 0.06], the hardest, 0.0750. The barrier between the first two is K = 0.098 MJ/m³, to within about 0.018 from the k-points and how they are summed.", "In meV per magnetic atom, the energy along b less that along [0.09 0 1] is made of +0.0155 from spin–orbit coupling in second variation with smearing, +0.0000 from removing the smearing and −0.0056 from the dipolar fields between the atoms (without a sample's shape). Half the change in each element's spin–orbit energy is Fe +0.0160, Zn −0.0010. That splits what two elements cause together equally between them, and would add up to the first part if second order were exact.", "Orbital moments are means over a site's atoms, projected on orthogonalised (Löwdin) atomic orbitals, in second variation, and positive where parallel to the atom's spin.", "The dipolar part is summed over the spin density of the run without spin–orbit coupling. It leaves out each atom's field on itself, taking an atom to be all the points that lie nearest to it. With touching spheres as the atoms, it would be −0.0057 meV per magnetic atom, in place of −0.0056.", "In its projected form, r²SCAN sees the spin density only along the direction that is being tested, so a tilt of the spins away from that direction has no exchange field. Symmetry lets the spins cant when they lie along some of these directions. The projected form leaves out the energy of that canting, which can exceed the whole anisotropy, and reverse its sign.", "The finest k-mesh has 7,168 points. The directions' energies are summed on it by tetrahedra, which have no smearing but converge more slowly with the k-mesh. The density, the spin and orbital moments and the elements' shares have a Gaussian smearing of 0.1 eV. The PAW data and the cutoff, of 561 eV, are the defaults of the DFT code.", "The remaining notes are on the crystal's structure and ground state.", "Another structure of this formula, one from the Materials Project in space group Cmmm, lies 12 meV per atom below the crystal."]}, "run_times": {"this_property": ["r²SCAN single point (4 atoms, 896 k-points, spin-polarised): 49 s on 4 vCPUs (Intel Xeon).", "NumPy and SciPy, dipolar sum over the spin density: 3 s on 4 vCPUs (Intel Xeon).", "r²SCAN single point with force-theorem magnetic anisotropy, continued from the converged state (4 atoms, 896 k-points, 7,168-point k-mesh for the non-self-consistent bands, spin-polarised): 9.8 min on 4 vCPUs (Intel Xeon).", "Together these used 43 vCPU-minutes."]}}